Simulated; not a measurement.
{"step": "H2O* → OH* + H*", "face": "IrSi(011)", "about": "Part of a network of reactions for the thermal atomic layer deposition of IrSi on itself. The slab was cut from the crystal at rev-vdW-DF2's lattice (a = 5.556, b = 3.295, c = 6.265 Å), and is 7.4 Å thick, with its lowest 50% of atoms held and Si outermost. In rev-vdW-DF2 it had the lowest surface energy, by only 1 to 3%, of 38 endings of 9 low-index faces that aren't polar, each in its smallest cell, at chemical potentials midway between those of the film's equilibria with its two neighbouring solids. In rev-vdW-DF2's tests of this slab with Cl, CO and an adatom, a finer k-mesh than the energies' moved an energy of adsorption by up to 0.03 eV (1.6%), and more held layers by 0.07 eV (4.1%), where the percentages are of those energies' mean size.", "method": "Plane-wave PAW DFT in our DFT code. rev-vdW-DF2 made the structures and vibrations, from starts that learned potentials proposed, and r²SCAN+rVV10, optB88-vdW and RPBE are single points on those structures. optB88-vdW is close kin to rev-vdW-DF2, so their agreement shows little, and RPBE has no dispersion, so it binds large fragments too weakly. A star marks what is adsorbed. Each fragment is alone in its cell on a clean face, where a film that grows is crowded and rough. Energies are electronic, with no zero-point energy unless they say so. The slab is Ir48Si48, with its lowest 48 atoms held, in a cell of 1.57 nm² by 22.5 Å, with a dipole correction. Its k-mesh is 2×2 shifted for structures and 2×2 shifted for energies, which are extrapolated from a Gaussian smearing of 0.2 eV. Each energy had a search for lower electronic states. rev-vdW-DF2's also tested for a magnet, and the other methods have spin only where it found one. Wavenumbers are with the slab held still, so by the reduced mass the stretch of a bond to one of its atoms is too low, by up to about half where that atom is much the lighter. Reactants and products are each at their lowest found, and apart, from runs that aren't among those timed here. Free molecules and solids were relaxed in rev-vdW-DF2 too, in cells and meshes of their own, and each method has one cutoff for them and the slab. Atoms count as bonded within 1.22 times the sum of their covalent radii plus 0.1 Å, and hollows of different stacking aren't told apart.", "search": "The learned potential PET-MAD began 18 scans and 40 guesses with the bonds half made, and refined the lowest, which it also tried at 24 other places. Another learned potential climbed from 32 copies of the lowest tops. DFT tried 3 of the lowest paths, and a lower one may exist. Moves between sites and conformers are taken to be faster than the step. One calculator jumped between all these structures, which is the likely cause of any warning on its trajectory's energy.", "known_errors": ["Against 15 barriers of small molecules on Ru, Rh, Ir and NiAl, derived from measurements (three are those of functionals that match molecular beams, one of them RPBE), the mean absolute error was 0.41 eV (46% of the mean size) in rev-vdW-DF2, 0.50 (55%) in r²SCAN+rVV10, 0.35 (39%) in optB88-vdW and 0.16 (18%) in RPBE. On average rev-vdW-DF2 put the 7 from the gas 0.56 eV (77%) too low, the 5 splittings on the surface 0.29 eV (31%) too low and the 3 recombinations 0.28 eV (22%) too high. In rev-vdW-DF2, 29 differences between them of over 0.2 eV (0.87 on average) were 58% off, and 86% had the right sign. So rev-vdW-DF2 missed our pass mark (0.2 eV and 25%, with differences under 50% off and 85% right in sign). RPBE met it. Trends between faces are barely tested. No measured case had a halogen, a precursor or a large ligand, or was on Mo or a silicide.", "A random 162 steps were searched again on PET-MAD alone, about three times as hard and from another seed. In rev-vdW-DF2 its top was over 0.1 eV lower (about 14% of a typical barrier) in 24, and that much higher in 11. Only 10 of the lower ones were converged saddles that lead to the products, and those were at most 0.5 eV lower.", "As a test of the program alone, VASP made r²SCAN+rVV10 single points on the same structures for 1099 steps of smaller fragments without spin. Its barriers differed from our DFT code's by a mean 0.004 eV (0.6% of their mean size), and by at most 0.03."], "outcome": "The top is a saddle that was converged on DFT's forces, with a negative curvature along its mode. DFT relaxations from its two sides gave the structures before and after it. Those could stop at 0.05 eV/Å, so either may be a shelf and no true minimum.", "top_above_the_reactants_eV": {"rev-vdW-DF2": 0.21, "r²SCAN+rVV10": 0.21, "optB88-vdW": 0.25, "RPBE": 0.28, "range": "0.07 eV, 29% of their mean size (0.04 eV without RPBE)"}, "top_above_the_free_molecule_eV": {"rev-vdW-DF2": -0.51, "r²SCAN+rVV10": -0.71, "optB88-vdW": -0.43, "RPBE": -0.05, "range": "0.66 eV, 155% of their mean size (0.28 eV without RPBE)", "signs": "agree"}, "reaction_energy_eV": {"rev-vdW-DF2": -0.89, "r²SCAN+rVV10": -1.04, "optB88-vdW": -0.91, "RPBE": -0.87, "range": "0.17 eV, 18% of their mean size (0.15 eV without RPBE)", "signs": "agree"}, "rates": {"about": "By transition-state theory, at kT/h over the highest in free energy of the top and the two sides, with no tunnelling, diffusion or count of equivalent paths. Where two fragments meet, a constant is per site, and is to be multiplied by both coverages. The adsorbate's atoms vibrate harmonically on a rigid slab, with imaginary modes and those under 50 cm⁻¹ raised to that, which understates the entropy of what is loosely bound.", "°C": [200, 300, 400], "forward": {"rev-vdW-DF2_zero_point_change_to_the_top_eV": -0.15, "rev-vdW-DF2_prefactor_over_the_top_at_300_°C_per_s": "1.6e+12", "log10_rate_constant_per_s": {"rev-vdW-DF2": [11.5, 11.6, 11.7], "r²SCAN+rVV10": [11.6, 11.7, 11.8], "optB88-vdW": [11.1, 11.3, 11.5], "RPBE": [10.8, 11.1, 11.3], "range": [0.8, 0.6, 0.5], "range_without_RPBE": [0.5, 0.4, 0.3]}}, "backward": {"rev-vdW-DF2_zero_point_change_to_the_top_eV": -0.04, "rev-vdW-DF2_prefactor_over_the_top_at_300_°C_per_s": "3.3e+12", "log10_rate_constant_per_s": {"rev-vdW-DF2": [1.2, 3.2, 4.6], "r²SCAN+rVV10": [-0.4, 1.9, 3.5], "optB88-vdW": [0.6, 2.7, 4.1], "RPBE": [0.7, 2.7, 4.2], "range": [1.6, 1.3, 1.1], "range_without_RPBE": [1.6, 1.3, 1.1]}}, "from_the_gas": {"about": "Of an ideal gas that is trapped at every collision, and then either leaves or takes this step, on 15 sites a nm².", "collisions_per_site_and_s_at_10_Pa": [19000.0, 17000.0, 16000.0], "log10_chance_per_collision": {"rev-vdW-DF2": [0.0, 0.0, 0.0], "r²SCAN+rVV10": [0.0, 0.0, 0.0], "optB88-vdW": [0.0, 0.0, -0.1], "RPBE": [-1.9, -2.1, -2.2], "range": [1.9, 2.1, 2.2], "range_without_RPBE": [0.0, 0.0, 0.1]}}}, "in_rev-vdW-DF2": {"apart": {"H2O*": "O to 1 Si", "H*": "H to 1 Ir", "OH*": "O to 1 Si"}, "along_the_path": {"before": {"eV_against_the_top_on_the_structures_mesh": -0.22, "parting_O1–H2_Å": 0.99, "bonded": "O to 1 Si"}, "top": {"eV_against_the_top_on_the_structures_mesh": 0.0, "parting_O1–H2_Å": 1.22, "bonded": "O to 1 Si"}, "after": {"eV_against_the_top_on_the_structures_mesh": -1.2, "parting_O1–H2_Å": 2.58, "bonded": "O to 1 Si; H to 1 Ir"}}, "at_the_top": {"bonds_to_the_slab_Å": {"O1–Si(s)": [1.84]}, "own_bonds_Å": {"O1–H2": 1.22, "O1–H3": 0.98}, "bader_charge_e": -0.29, "bader_charges_e": {"O1": -1.24, "H2": 0.37, "H3": 0.58}, "work_function_eV": {"clean": 4.95, "with_it": 4.76}, "largest_move_of_a_slab_atom_Å": 0.1, "wavenumbers_cm-1": "1156i 130 233 447 488 773 1084 1353 3546", "structure_Å": "O1 0.00 0.00 1.72; H2 0.87 0.51 1.04; H3 0.32 -0.88 2.03; Si(s) -0.80 -0.12 0.07"}}, "notes": ["No barrier was sought between the gas and its adsorbed state."], "run_times": ["a search for a fragment's poses with the learned potential PET-MAD (99 atoms): 158 s on 16 vCPUs (AMD EPYC).", "a search for a step's saddles with the learned potential PET-MAD (99 atoms): 807 s on 16 vCPUs (AMD EPYC).", "rev-vdW-DF2 search for a saddle and its ends in our DFT code, with the learned potential PET-MAD choosing the steps (99 atoms): 2,065 s on 16 vCPUs (Intel Xeon).", "rev-vdW-DF2 relaxation of a slab in our DFT code (96 atoms): 55 s on 16 vCPUs (AMD EPYC).", "rev-vdW-DF2 single point on a slab in our DFT code, with a search for lower electronic states, 3 runs (96 to 99 atoms): 24 to 367 s each on 16 vCPUs (AMD EPYC, Intel Xeon).", "r²SCAN+rVV10 single point on a slab in our DFT code, with a search for lower electronic states, 2 runs (96 to 99 atoms): 126 to 141 s each on 16 vCPUs (AMD EPYC).", "optB88-vdW single point on a slab in our DFT code, with a search for lower electronic states, 2 runs (96 to 99 atoms): 24 to 35 s each on 16 vCPUs (AMD EPYC).", "RPBE single point on a slab in our DFT code, with a search for lower electronic states, 2 runs (96 to 99 atoms): 22 s each on 16 vCPUs (AMD EPYC).", "searches for saddles and their ends with a learned potential, and not DFT (99 atoms): 31 s on one shared H100.", "rev-vdW-DF2 force constants of an adsorbate by finite differences in our DFT code (99 atoms): 528 s on 16 vCPUs (Intel Xeon)."]}